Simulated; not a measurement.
{"formula": "Sr2InNbO6", "space_group": "C2/m", "property": "effective masses", "method": {"name": "r²SCAN without spin–orbit coupling or phonons, as the bare bands' conductivity masses, averaged over each edge's carriers at 300 K", "program": "The DFT code and BoltzTraP2 26.3.1", "known_error": "In our tests against HSE06 with spin–orbit coupling, r²SCAN's mean masses were 8% off for the electrons of 12 semiconductors and 13% off for the holes of nine, which were mostly too light."}, "notes": ["A carrier's mass is the harmonic mean over directions.", "The distance to the next band is the least at one k-point, among the states within 0.1 eV of the edge.", "Coordinates of k are in the reciprocal axes of the conventional cell.", "The remaining notes are on the crystal's structure and ground state.", "In a wide-gap oxide of Ti, V, Nb, Ta, Mo or W, the gap in r²SCAN is typically 0 to 15% below the measured edge of absorption, by our tests."], "structure": {"cell": {"a": 9.924, "b": 5.746, "c": 5.786, "beta": 125.39}, "sites": [["Sr", "4i", 0.2496, 0, 0.7409], ["In", "2a", 0, 0, 0], ["Nb", "2d", 0, 0.5, 0.5], ["O", "4i", 0.261, 0, 0.1843], ["O", "8j", 0.0418, 0.2584, 0.303]], "relaxed_in": "r²SCAN", "starting_structure": "a calculated one from the Alexandria database"}, "values": {"electron_mass_mₑ": 0.9, "electron_masses_by_direction_mₑ": {"at 20° from the normal to the ab plane": 0.77, "along b": 0.97, "along [10−1]": 1.0}, "electron_density_of_states_mass_mₑ": 0.83, "effective_density_of_conduction_states_at_300_K_per_cm3": 1.9e+19, "conduction_bottom_at": "zone-boundary point k = (1, 0, 0)", "distance_to_the_next_conduction_band_eV": 0.1, "hole_mass_mₑ": 2.5, "hole_masses_by_direction_mₑ": {"at 3° from c": 1.9, "along b": 2.1, "at 3° from the normal to the bc plane": 5.3}, "hole_density_of_states_mass_mₑ": 6.1, "effective_density_of_valence_states_at_300_K_per_cm3": 3.8e+20, "valence_top_at": "zone-boundary point k = (1, 0, 0)", "distance_to_the_next_valence_band_eV": 0.0}, "ground_state": {"method": "r²SCAN", "program": "dft", "energy_above_hull_meV_per_atom": 0, "magnetic_order": "none"}, "run_times": {"this_property": ["r²SCAN single point with band energies (10 atoms, 4×4×4 k-mesh, bands at 100 k-points): 16 s on 4 vCPUs (AMD EPYC).", "r²SCAN single point with band energies, 4 runs (10 atoms, 4×4×4 k-mesh): from 8 s (bands at 283 k-points) to 10 s (bands at 320 k-points) on 16 vCPUs (AMD EPYC), summing to 37 s.", "BoltzTraP2, band interpolation and Boltzmann transport (10 atoms, 8 bands, 618 irreducible k-points): 10 s on 4 vCPUs (AMD EPYC).", "Together these used 12 vCPU-minutes."]}}